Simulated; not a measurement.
{"formula": "Y3AuAl3Sn2", "space_group": "P-62m", "property": "optical response and colour of a metal", "method": {"name": "r²SCAN", "program": "dft", "known_error": "In our tests on 21 metals, its reflectance near 633 nm missed the measured one by 4 percentage points in the median, but by 19 to 28 in copper, TiN and AuAl₂, and in an earlier test by 38 in VN."}, "notes": ["The spectrum is that of independent particles, without local fields or spin–orbit coupling. The free electrons' damping isn't calculated, but taken as 0.1 eV. The transitions between bands are smeared by 0.1 eV, and their lifetimes, which would smooth peaks and dips, are left out.", "A reflectance is a flat surface's at normal incidence, and the colour is that of its mirror reflection in daylight. They and ε are means over polarisations. The film is free-standing and has that mean ε, and the sunlight is AM1.5G. The sphere is far smaller than the wavelength, and a value for a range is a mean over photon energy. The dip is the lowest clear local minimum from 390 to 750 nm, and its place is only rough.", "The lowest plasmon is taken as the first energy at which ε₁ rises through zero with an ε₂ under 2, or under 5 if that zero is sharp. The strongest peak of energy loss can lie far higher. Over 8 eV ε₁ often grazes zero, so the plasmon can be many eV wide, and another zero could have counted. Its energy hasn't been tested against measurement."], "values": {"unscreened_plasma_energy_of_free_electrons_eV": 3.53, "least_unscreened_plasma_energy_over_polarisations_eV": 2.85, "polarisation_of_plasmon_and_onset": "across c", "lowest_plasmon_eV": 14.22, "interband_onset_eV": null, "reflectance_percent": {"450 nm": 52, "550 nm": 53, "633 nm": 52, "650 nm": 52}, "permittivity_at_633_nm": {"ε1": 4.8, "ε2": 22}, "dip_in_reflectance": {"wavelength_nm": 420, "reflectance_percent": 49}, "interband_ε2": {"0.5 eV": 37, "0.75 eV": 15, "1 eV": 20, "1.25 eV": 33, "1.5 eV": 31, "2 eV": 22, "3 eV": 17, "5 eV": 6.4}, "colour_CIELAB": {"L*": 78, "a*": -1, "b*": 1, "C*": 2}, "sunlight_absorbed_by_an_opaque_piece_percent": 45, "daylight_through_a_10_nm_film_percent": 20, "width_of_hyperbolic_range_eV": 0.0, "absorption_of_a_small_sphere_in_water_um2_per_um3": {"400 to 700 nm": 12, "700 to 1350 nm": 4.2}, "mean_interband_ε2_from_800_to_2500_nm": 26}, "structure": {"cell": {"a": 7.323, "c": 4.351}, "sites": [["Y", "3f", 0.3995, 0, 0], ["Au", "1a", 0, 0, 0], ["Al", "3g", 0.7744, 0, 0.5], ["Sn", "2d", "1/3", "2/3", 0.5]], "relaxed_in": "r²SCAN", "starting_structure": "a calculated one from the Alexandria database"}, "ground_state": {"method": "r²SCAN", "program": "dft", "energy_above_hull_meV_per_atom": 42, "magnetic_order": "none"}, "notes_on_the_results": {"notes": ["The free electrons' plasma energy is 3.53 eV (3.8 across c and 2.9 along c). The plasmon is given for light polarised across c, where the crystal conducts best. That polarisation's ε₁ first rises through zero at 0.82 eV, but with an ε₂ of 18 that is too damped to count as a plasmon. The lowest zero that is sharp, or has little loss, is the plasmon at 14.22 eV.", "Up to 8 eV, the mean ε₂ of the transitions between bands has a local peak of 33 at 1.3 eV. For light polarised across c, the ε₂ of the transitions between bands is already over 1 at 0.3 eV, the lowest energy that is looked at, so no onset is given. A clear window, in which it stays under 1 just above the plasmon, is looked for only where the plasmon lies under 5 eV.", "At 633 nm, depending on the polarisation, it reflects 53% across c and 48% along c, a contrast of 5 points.", "The absorption of a small sphere of it in water has no strong, clear peak between 0.5 and 5 eV, but rises to 82 μm² per μm³ by 5 eV. The sphere's plasmon needs ε₁ near −3.5 and a small ε₂.", "From 2.41 eV to 3.69 eV, ε₁ is negative for one polarisation and positive for another, and that is the widest of several such stretches. But to count as hyperbolic it has to be larger in size than ε₂ in both, and no such range is 0.05 eV wide. Within that stretch it comes nearest at 3.26 eV, where ε is −4.6 + 17i across c and 5.8 + 20i along c."]}, "run_times": {"this_property": ["r²SCAN single point with independent-particle optics (9 atoms, 360 k-points, 119 bands, k·p interpolation between the k-points): 62 s on 4 vCPUs (AMD EPYC)."]}}